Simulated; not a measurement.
{"formula": "Sc5Hf", "space_group": "C2/m", "property": "Bader charges", "method": {"name": "r²SCAN, with Bader's analysis of the density", "program": "our DFT code", "known_error": "In our tests on over 100 crystals, our DFT code's and VASP's mean charges of an element differed by 0.01 e in the median, and by about 0.3 e at most, in perchlorates, where our DFT code's match a calculation with all the electrons."}, "notes": ["Sites are numbered by element in the order of the structure's list, and are given only where an element's atoms differ by 0.05 e or more.", "A Bader charge is not an oxidation state: in a salt it's usually smaller, and in an alloy it also counts how the atoms share the space.", "Our own script averages the atoms' charges, and gives any maximum of the density on a bond between two like atoms of a non-metal or metalloid to those atoms.", "Electrons between the atoms, as in an electride, count as an atom's unless the density has a maximum there.", "The values leave out spin–orbit coupling."], "caution": "The crystal's structure or ground state is in some doubt; see the notes after the results.", "structure": {"cell": {"a": 5.642, "b": 9.775, "c": 5.654, "beta": 109.3}, "sites": [["Sc", "2a", 0, 0, 0], ["Sc", "4g", 0, 0.3367, 0], ["Sc", "4h", 0, 0.1667, 0.5], ["Hf", "2d", 0, 0.5, 0.5]], "relaxed_in": "r²SCAN", "starting_structure": "a calculated one from the Alexandria database"}, "values": {"mean_charges_e": {"Sc": 0.71, "Hf": -3.24}, "charges_of_unlike_sites_e": {"Sc1": 0.6, "Sc2": 0.64, "Sc3": 0.83}, "mean_basin_volumes_Å3": {"Sc": 18.6, "Hf": 51.8}, "electrons_outside_the_atoms_per_formula_unit": 0.3}, "ground_state": {"method": "r²SCAN", "program": "our DFT code", "energy_above_hull_meV_per_atom": 103, "magnetic_order": "antiferromagnetic"}, "notes_on_the_results": {"notes": ["The density has maxima away from the nuclei, whose 0.30 electrons per formula unit belong to no atom.", "The remaining notes are on the crystal's structure and ground state.", "Another structure of this formula, one from Alexandria in space group Amm2, lies 71 meV per atom below the crystal.", "Only some starts reach its moments, and DFT often gives such a metal moments that the real one lacks, so this one's may not be real."]}, "run_times": {"this_property": ["Our DFT code, r²SCAN single point with Bader charges, 2 runs (12 atoms, 300 k-points, spin-polarised): 2.4 to 4.5 min each on 16 vCPUs (Intel Xeon)."]}}